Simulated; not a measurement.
{"material": "amorphous Ti₀.₉Zr₀.₁O₂ on GaN", "family": "amorphous insulators on GaN and silicon carbide", "design": {"channel": "GaN", "host": "Ti", "guest": "Zr", "share": 0.1, "nitrogen": 0}, "what": "band alignment of amorphous Ti₀.₉Zr₀.₁O₂ on GaN(0001)", "method": "The line-up is the mean of 10 stacks in r²SCAN, and the insulator's edges are the median of 6 vibrating cells in dielectric-dependent PBE0. All were quenched with the learned potential PET-MAD. The channel's edges are HSE06's, with spin–orbit coupling. The code is our DFT code, but for the channel's lattice and spin–orbit shift and the permittivity, which are VASP's. The interfaces are abrupt, with no interlayer. A stack has a gap if r²SCAN gives it over 0.3 eV at its one k-point. The others are averaged in, and the barriers are unsound if they are the majority. VASP is version 6.6.1, in our patched build r9 for the channel, and our patched build r10 for the permittivity. Stacks and cells of the glass are tested by their structures, with limits of our own, and those that fail are left out of the means. A stack fails if no chain of bonds leads through its insulator, if it holds a molecule of N₂, or if it partly crystallised. A cell of the glass fails for either of the last two reasons, and also counts as partly crystallised if neighbouring cations' bond-order vectors q₆ overlap by over 0.5 on average. One with a bond between two anions is also run in r²SCAN on 2×2×2 k-points, and fails unless it has a gap of at least 0.5 eV there. Any that fail several tests are counted under only one. The method's own check against measurements was made without these tests. In 2 of the 6 cells of the glass that count, the conduction edge passes over a different number of empty levels in the snapshot than at rest, so its shift with the vibrations is partly a change of level. PET-MAD gives forces in two ways, as the gradient of its energy and by a quicker direct prediction, which needn't agree with it. The glass alone was quenched with the gradient. The stacks, and the glasses in the method's own check against measurements, were quenched with the direct forces. On average, the middles of the stacks' films are 90% as dense as the glass. The optical permittivity is from r²SCAN in VASP.", "check_against_measurements": {"summary": "Barriers for holes were compared with 18 photoemission values from three groups, mostly of simple oxides on GaN. A change of insulator within one group's values was 0.63 eV off, against 1.03 eV for predicting no change, but among the metal oxides alone it was hardly better than predicting no change. Barriers for electrons failed the same check (1.6 eV off, no better than no change), and oxynitrides, the interface's own dipole and the other properties are unchecked.", "properties": {"barrier for holes": {"bar": "missed, with an error in a change of 0.63 eV, where 0.5 was allowed and predicting no change gives 1.03", "least_change_taken_as_resolved": "0.65 eV"}}, "failed": {"barrier for electrons": "an error in a change of 1.63 eV, against a bar of 0.50 and 1.60 for predicting no change"}}, "known_limit": "Against 12 measured cases on GaN and SiC, ten of this method's conduction edges were within about 0.8 eV, as often high as low. MgO's was about 3 eV too low, and that of an oxide of Al and Ti 1.5 eV too high. So a change in the barrier for electrons between insulators was no better than predicting none.", "caveats": ["By our own rule, a cell is partly crystallised if its cations' strongest Bragg peak is over half a perfect crystal's. Glassy ones have 0.15 to 0.4 of it, and some lie between.", "The hybrid's gaps of these glasses can miss those of real films by about 2 eV either way. Silica's is 9.9 eV against a measured 8.9 (Afanas'ev and Stesmans, 2000), and MgO's barriers on GaN are 2.3 eV for holes and 0.1 for electrons, against a measured 1.2 and 2.8 (Supardan and colleagues, 2019)."], "against_photoemission": "This very pair wasn't compared. In the check's TiO₂ on GaN, the insulator's conduction edge over the channel's valence edge is 0.53 eV above one group's measured value, and the barrier for holes is 0.34 eV above one group's measured value. This design may miss by another amount.", "percent_of_stacks_with_a_gap": 100.0, "channel_gap_ev": 3.154, "values": {"electron_barrier_ev": 0.603, "hole_barrier_ev": 0.839, "insulator_gap_ev": 4.596, "density_g_cm3": 3.494, "optical_permittivity": 4.691}, "standard_errors_of_sampling": {"electron_barrier_ev": 0.079, "hole_barrier_ev": 0.094, "insulator_gap_ev": 0.09, "density_g_cm3": 0.055, "optical_permittivity": 0.083}, "tests_of_the_structures": {"stacks": {"calculated": 10, "passed": 10}, "cells_of_the_glass": {"calculated": 6, "passed": 6}}, "definitions": "The barrier for holes is the channel's valence edge less the insulator's, and that for electrons is the insulator's conduction edge less the channel's. By our own rule, the glass's valence edge passes over one filled level for every 20 anions, which in oxides usually puts it 0.2 to 0.7 eV under the highest, and with nitrogen can put it further. Its conduction edge passes over up to as many empty levels that are spread over fewer than ten atoms.", "run_times": ["r²SCAN and HSE06 on the channel's crystal in our DFT code (4 atoms): 11 s on 16 vCPUs (Intel Xeon).", "melt and quench of the insulator on the channel with PET-MAD, 10 runs (288 atoms): 805 to 1,889 s each on 16 vCPUs (AMD EPYC, Intel Xeon).", "r²SCAN relaxation of the stack in our DFT code, 10 runs (378 atoms): 375 to 656 s each on 16 vCPUs (AMD EPYC, Intel Xeon).", "melt, quench and vibrations of the glass with PET-MAD, on its energy's gradient, 6 runs (102 atoms): 3,658 to 3,861 s each on 4 vCPUs (AMD EPYC).", "r²SCAN relaxation of the glass in our DFT code, 6 runs (102 atoms): 208 to 464 s each on 16 vCPUs (AMD EPYC, Intel Xeon).", "levels of the glass in our DFT code, once with HSE06 and twice with dielectric-dependent PBE0, 6 runs (102 atoms): 257 to 1,268 s each on 16 vCPUs (AMD EPYC, Intel Xeon)."]}